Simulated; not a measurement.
{"formula": "Y3MnGaS7", "space_group": "P6_3", "property": "shifts of the vibrations at Γ with pressure", "method": {"name": "harmonic modes at Γ, from force constants by displacements in r²SCAN, in cells with 2% less and more volume, with the shape and atoms relaxed, in the same magnetic order", "program": "The DFT code, with our own scripts for the modes and their slopes", "known_error": "We haven't tested a magnet's slopes against measurement, but in 14 insulators without moments, half of 62 measured slopes, all under 10 cm⁻¹ per GPa, were met within 0.4."}, "notes": ["A Grüneisen parameter is −d ln ν/d ln V, and a slope is that times the frequency over the bulk modulus, both at zero pressure and 0 K.", "In our tests, two codes' Grüneisen parameters differed by up to 0.15 for lines above 170 cm⁻¹, and mostly by up to 0.4 for those from 90 to 150, and none under 90 was compared. For a line near 90 cm⁻¹ that pressure softens fast, they were −5.9 and −4.4.", "Polar modes are taken at their transverse frequencies.", "The remaining notes are on the crystal's structure and ground state.", "r²SCAN can choose the wrong magnetic order, or give one to a crystal that really has none."], "caution": "The crystal's structure or ground state is in some doubt; see the notes after the results.", "values": {"highest_mode_slope_cm-1_per_GPa": 6.5, "highest_mode_gruneisen_parameter": 1.05, "least_gruneisen_parameter_of_modes_from_50_cm-1": -0.3, "modes": [{"frequency_cm-1": 63, "symmetry": "A", "allowed_in": "Raman and infrared", "gruneisen_parameter": -0.3, "slope_cm-1_per_GPa": -0.3, "kinetic_energy_and_motion": "Y 79%, S 19%"}, {"frequency_cm-1": 86, "symmetry": "B", "allowed_in": "neither Raman nor infrared", "gruneisen_parameter": 3.0, "slope_cm-1_per_GPa": 4.2, "kinetic_energy_and_motion": "Y 84%"}, {"frequency_cm-1": 90, "symmetry": "E2", "allowed_in": "Raman", "gruneisen_parameter": 1.5, "slope_cm-1_per_GPa": 2.1, "kinetic_energy_and_motion": "Y 66%, S 23%"}, {"frequency_cm-1": 96, "symmetry": "A", "allowed_in": "Raman and infrared", "gruneisen_parameter": 1.9, "slope_cm-1_per_GPa": 3.0, "kinetic_energy_and_motion": "Mn 61%, S 23%"}, {"frequency_cm-1": 97, "symmetry": "E1", "allowed_in": "Raman and infrared", "gruneisen_parameter": 2.0, "slope_cm-1_per_GPa": 3.2, "kinetic_energy_and_motion": "Y 70%"}, {"frequency_cm-1": 99, "symmetry": "E2", "allowed_in": "Raman", "gruneisen_parameter": 0.6, "slope_cm-1_per_GPa": 0.9, "kinetic_energy_and_motion": "Y 47%, Ga 27%, S 17%"}, {"frequency_cm-1": 100, "symmetry": "B", "allowed_in": "neither Raman nor infrared", "gruneisen_parameter": 0.6, "slope_cm-1_per_GPa": 0.9, "kinetic_energy_and_motion": "Y 52%, Ga 26%, S 20%"}, {"frequency_cm-1": 103, "symmetry": "E1", "allowed_in": "Raman and infrared", "gruneisen_parameter": 0.4, "slope_cm-1_per_GPa": 0.7, "kinetic_energy_and_motion": "Y 70%"}, {"frequency_cm-1": 113, "symmetry": "E2", "allowed_in": "Raman", "gruneisen_parameter": 0.6, "slope_cm-1_per_GPa": 1.2, "kinetic_energy_and_motion": "Y 78%"}, {"frequency_cm-1": 117, "symmetry": "E1", "allowed_in": "Raman and infrared", "gruneisen_parameter": 0.9, "slope_cm-1_per_GPa": 1.6, "kinetic_energy_and_motion": "Ga 41%, S 27%, Y 20%"}, {"frequency_cm-1": 119, "symmetry": "E2", "allowed_in": "Raman", "gruneisen_parameter": 1.3, "slope_cm-1_per_GPa": 2.5, "kinetic_energy_and_motion": "Mn 43%, Ga 24%, S 22%"}, {"frequency_cm-1": 142, "symmetry": "E2", "allowed_in": "Raman", "gruneisen_parameter": 0.9, "slope_cm-1_per_GPa": 2.1, "kinetic_energy_and_motion": "Y 48%, Mn 25%, S 21%"}, {"frequency_cm-1": 154, "symmetry": "A", "allowed_in": "Raman and infrared", "gruneisen_parameter": 2.0, "slope_cm-1_per_GPa": 4.9, "kinetic_energy_and_motion": "S 47%, Y 20%, Mn 17%"}, {"frequency_cm-1": 154, "symmetry": "E1", "allowed_in": "Raman and infrared", "gruneisen_parameter": 1.2, "slope_cm-1_per_GPa": 3.0, "kinetic_energy_and_motion": "Y 42%, S 41%"}, {"frequency_cm-1": 157, "symmetry": "B", "allowed_in": "neither Raman nor infrared", "gruneisen_parameter": 1.2, "slope_cm-1_per_GPa": 3.1, "kinetic_energy_and_motion": "Y 46%, Mn 35%, S 15%"}, {"frequency_cm-1": 170, "symmetry": "A", "allowed_in": "Raman and infrared", "gruneisen_parameter": 2.07, "slope_cm-1_per_GPa": 5.7, "kinetic_energy_and_motion": "S 40%, Y 38%, Ga 17%"}, {"frequency_cm-1": 172, "symmetry": "B", "allowed_in": "neither Raman nor infrared", "gruneisen_parameter": 1.32, "slope_cm-1_per_GPa": 3.7, "kinetic_energy_and_motion": "S 41%, Y 28%, Mn 27%"}, {"frequency_cm-1": 178, "symmetry": "B", "allowed_in": "neither Raman nor infrared", "gruneisen_parameter": 1.11, "slope_cm-1_per_GPa": 3.2, "kinetic_energy_and_motion": "S 60%, Y 29%"}, {"frequency_cm-1": 191, "symmetry": "A", "allowed_in": "Raman and infrared", "gruneisen_parameter": 1.21, "slope_cm-1_per_GPa": 3.7, "kinetic_energy_and_motion": "S 71%, Y 20%"}, {"frequency_cm-1": 196, "symmetry": "E1", "allowed_in": "Raman and infrared", "gruneisen_parameter": 1.08, "slope_cm-1_per_GPa": 3.4, "kinetic_energy_and_motion": "S 77%, Y 22%"}, {"frequency_cm-1": 202, "symmetry": "E2", "allowed_in": "Raman", "gruneisen_parameter": 0.91, "slope_cm-1_per_GPa": 3.0, "kinetic_energy_and_motion": "S 84%"}, {"frequency_cm-1": 203, "symmetry": "B", "allowed_in": "neither Raman nor infrared", "gruneisen_parameter": 0.77, "slope_cm-1_per_GPa": 2.5, "kinetic_energy_and_motion": "Y 46%, S 22%, Ga 18%"}, {"frequency_cm-1": 204, "symmetry": "A", "allowed_in": "Raman and infrared", "gruneisen_parameter": 1.0, "slope_cm-1_per_GPa": 3.3, "kinetic_energy_and_motion": "S 57%, Y 38%"}, {"frequency_cm-1": 208, "symmetry": "E1", "allowed_in": "Raman and infrared", "gruneisen_parameter": 0.75, "slope_cm-1_per_GPa": 2.5, "kinetic_energy_and_motion": "S 74%"}, {"frequency_cm-1": 212, "symmetry": "E2", "allowed_in": "Raman", "gruneisen_parameter": 1.43, "slope_cm-1_per_GPa": 4.9, "kinetic_energy_and_motion": "S 82%"}, {"frequency_cm-1": 225, "symmetry": "A", "allowed_in": "Raman and infrared", "gruneisen_parameter": 1.5, "slope_cm-1_per_GPa": 5.4, "kinetic_energy_and_motion": "S 62%, Y 38%"}, {"frequency_cm-1": 232, "symmetry": "E1", "allowed_in": "Raman and infrared", "gruneisen_parameter": 1.17, "slope_cm-1_per_GPa": 4.4, "kinetic_energy_and_motion": "S 82%"}, {"frequency_cm-1": 232, "symmetry": "E2", "allowed_in": "Raman", "gruneisen_parameter": 1.21, "slope_cm-1_per_GPa": 4.5, "kinetic_energy_and_motion": "S 92%"}, {"frequency_cm-1": 233, "symmetry": "B", "allowed_in": "neither Raman nor infrared", "gruneisen_parameter": 2.22, "slope_cm-1_per_GPa": 8.3, "kinetic_energy_and_motion": "S 93%"}, {"frequency_cm-1": 242, "symmetry": "E1", "allowed_in": "Raman and infrared", "gruneisen_parameter": 1.66, "slope_cm-1_per_GPa": 6.5, "kinetic_energy_and_motion": "S 95%"}, {"frequency_cm-1": 243, "symmetry": "A", "allowed_in": "Raman and infrared", "gruneisen_parameter": 0.91, "slope_cm-1_per_GPa": 3.5, "kinetic_energy_and_motion": "S 77%, Ga 17%"}, {"frequency_cm-1": 245, "symmetry": "E2", "allowed_in": "Raman", "gruneisen_parameter": 1.75, "slope_cm-1_per_GPa": 6.9, "kinetic_energy_and_motion": "S 87%"}, {"frequency_cm-1": 258, "symmetry": "E1", "allowed_in": "Raman and infrared", "gruneisen_parameter": 1.44, "slope_cm-1_per_GPa": 6.0, "kinetic_energy_and_motion": "S 85%"}, {"frequency_cm-1": 259, "symmetry": "B", "allowed_in": "neither Raman nor infrared", "gruneisen_parameter": 1.02, "slope_cm-1_per_GPa": 4.2, "kinetic_energy_and_motion": "S 85%"}, {"frequency_cm-1": 262, "symmetry": "E2", "allowed_in": "Raman", "gruneisen_parameter": 0.97, "slope_cm-1_per_GPa": 4.1, "kinetic_energy_and_motion": "S 91%"}, {"frequency_cm-1": 276, "symmetry": "B", "allowed_in": "neither Raman nor infrared", "gruneisen_parameter": 0.85, "slope_cm-1_per_GPa": 3.8, "kinetic_energy_and_motion": "S 83%"}, {"frequency_cm-1": 277, "symmetry": "E2", "allowed_in": "Raman", "gruneisen_parameter": 1.06, "slope_cm-1_per_GPa": 4.7, "kinetic_energy_and_motion": "S 96%"}, {"frequency_cm-1": 291, "symmetry": "A", "allowed_in": "Raman and infrared", "gruneisen_parameter": 0.4, "slope_cm-1_per_GPa": 1.9, "kinetic_energy_and_motion": "S 92%"}, {"frequency_cm-1": 294, "symmetry": "B", "allowed_in": "neither Raman nor infrared", "gruneisen_parameter": 0.45, "slope_cm-1_per_GPa": 2.1, "kinetic_energy_and_motion": "S 95%"}, {"frequency_cm-1": 296, "symmetry": "E1", "allowed_in": "Raman and infrared", "gruneisen_parameter": 1.06, "slope_cm-1_per_GPa": 5.0, "kinetic_energy_and_motion": "S 84%"}, {"frequency_cm-1": 351, "symmetry": "E1", "allowed_in": "Raman and infrared", "gruneisen_parameter": 0.8, "slope_cm-1_per_GPa": 4.5, "kinetic_energy_and_motion": "S 78%, Ga 21%; stretches Ga–S"}, {"frequency_cm-1": 352, "symmetry": "A", "allowed_in": "Raman and infrared", "gruneisen_parameter": 0.74, "slope_cm-1_per_GPa": 4.2, "kinetic_energy_and_motion": "S 98%; stretches Ga–S"}, {"frequency_cm-1": 357, "symmetry": "B", "allowed_in": "neither Raman nor infrared", "gruneisen_parameter": 0.73, "slope_cm-1_per_GPa": 4.2, "kinetic_energy_and_motion": "S 97%; stretches Ga–S"}, {"frequency_cm-1": 361, "symmetry": "E2", "allowed_in": "Raman", "gruneisen_parameter": 0.73, "slope_cm-1_per_GPa": 4.2, "kinetic_energy_and_motion": "S 74%, Ga 24%; stretches Ga–S"}, {"frequency_cm-1": 387, "symmetry": "B", "allowed_in": "neither Raman nor infrared", "gruneisen_parameter": 1.01, "slope_cm-1_per_GPa": 6.3, "kinetic_energy_and_motion": "S 77%, Ga 23%; stretches Ga–S"}, {"frequency_cm-1": 387, "symmetry": "A", "allowed_in": "Raman and infrared", "gruneisen_parameter": 1.05, "slope_cm-1_per_GPa": 6.5, "kinetic_energy_and_motion": "S 78%, Ga 21%; stretches Ga–S"}], "bulk_modulus_GPa": 62, "percent_change_of_axes_for_1_percent_of_volume": {"a": 0.33, "c": 0.34}}, "structure": {"cell": {"a": 9.693, "c": 6.147}, "sites": [["Y", "6c", 0.1516, 0.3794, 0], ["Mn", "2a", 0, 0, 0.3211], ["Ga", "2b", "1/3", "2/3", 0.4251], ["S", "2b", "1/3", "2/3", 0.7907], ["S", "6c", 0.0912, 0.5724, 0.2658], ["S", "6c", 0.1044, 0.2425, 0.587]], "relaxed_in": "r²SCAN", "starting_structure": "a guess, made by putting other elements into another crystal's structure, and relaxing or resizing it with learned potentials"}, "ground_state": {"method": "r²SCAN", "program": "dft", "energy_above_hull_meV_per_atom": 12, "magnetic_order": "antiferromagnetic"}, "notes_on_the_results": {"notes": ["A separate calculation of its harmonic spectrum, by frozen waves, found no imaginary mode at its own wavevectors.", "The remaining notes are on the crystal's structure and ground state.", "Without a U, the gap in r²SCAN of a compound with moments on an open d shell can be several times too narrow."]}, "run_times": {"this_property": ["r²SCAN relaxation in a fixed cell, 7 runs (24 atoms, 96 k-points, spin-polarised): from 40 s (2 steps) to 69 s (4 steps) on 16 vCPUs (AMD EPYC), summing to 5.7 min.", "r²SCAN finite-difference Γ-point phonons with their ground state, 3 runs (24 atoms, 45 k-points, spin-polarised): 17 to 26 min each on 16 vCPUs (Intel Xeon), summing to 67 min.", "Together these used 20 vCPU-hours."]}}